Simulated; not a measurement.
{"material": "amorphous SiO₂/largely crystalline HfO₂ with an oxide layer of 50% Gd and 50% Zr", "family": "dipole layers between amorphous silica and largely crystalline hafnia", "design": {"dopant": "Gd", "codopant": "Zr", "share": 50}, "added_cations_1e14_per_cm2": {"Gd": 3.63, "Zr": 3.63}, "method": "Learned potentials made this structure. NEP89 quenched the two films, and PET-MAD relaxed them, and then, with every mass set to 25 u, melted the middle of the stack at 5000 K, held it at 3200 K for 4.5 ps, cooled it to 1400 K in 9 ps and then to 100 K, and relaxed it. r²SCAN in VASP at 420 eV (PAW, Γ point, dipole correction) then relaxed it for up to 12 steps, towards 0.12 eV/Å. Atoms tagged 0 stayed where the potentials put them, and those tagged 2 moved as one body. A threshold shift is the vacuum step of a blank, which is the same stack with a layer of HfO₂, less this stack's. The learned potential is poor for open 4f shells, so it melted Y in place of Gd, and only the DFT relaxation tells the two apart. There Gd is trivalent, with its 4f electrons held in the core, so their levels are left out of the gap. Our DFT code has no PAW file of Eu, Gd or Yb with 4f in the core, so VASP calculated these cells. The undoped ones are our DFT code's.", "check_against_measurements": "This method missed its check: for six elements, differences between mean shifts were 0.32 V off, where 0.25 was allowed and predicting no change gives 0.44. That supports a large change's direction, and not its size. The other quantities are unchecked. Measured with Gd alone, in other stacks: about −0.35 V from a cap of unknown dose, though +0.11 V without the gate's silicon overlayer (Caraveo-Frescas et al., Applied Physics Letters, 2012). No measured shift was compared for Zr.", "limits": "There is no silicon channel, gate metal or fixed charge, and the layer was put at the interface by hand. The potentials have no explicit long-range electrostatics. PET-MAD's energies favour large dipoles more than r²SCAN's do, so it probably exaggerates differences between layers. The slab's free faces can set its gap. The melt's height is fixed by an assumed volume for each oxide, which the added thickness mostly repeats.", "note": "This is one small glass. Its step scatters from glass to glass by 0.6 to 1.2 V, depending on the layer, so only the mean of many is a prediction. A state's shares are of its weight inside VASP's PAW spheres, and another division would give other shares.", "zero_of_the_shifts": "The blank only adds HfO₂ to HfO₂, which should shift nothing, yet its vacuum step lies 0.26 ± 0.05 V from that of the stack with no layer, for an unknown cause. So the zero of these shifts is unsure by about that much, and those from the blank were mostly more negative than the measured ones. This layer's mean shift is negative from the blank and positive from the stack with no layer, so the calculation doesn't show which way it moves a threshold.", "threshold_shift_of_all_cells_V": {"mean": -0.202, "standard_error": 0.063, "cells": 128, "mean_from_the_stack_with_no_layer": 0.063}, "r2SCAN": {"vacuum_step_hafnia_less_silica_eV": -2.265, "slab_gap_eV": 4.073, "highest_filled_state_shares": {"Si": 0.01, "O": 0.98, "Hf": 0.0, "Zr": 0.0, "Gd": 0.01}, "lowest_empty_state_shares": {"Si": 0.0, "O": 0.14, "Hf": 0.85, "Zr": 0.0, "Gd": 0.0}, "threshold_shift_V": 0.333, "largest_force_left_eV_per_angstrom": 0.174, "dopants": {"Gd": {"effective_coordination_number": 4.83, "oxygen_bond_angstrom": 2.236, "share_of_its_oxygens_on_Si": 0.41, "share_of_its_oxygens_on_Hf": 0.47}, "Zr": {"effective_coordination_number": 4.66, "oxygen_bond_angstrom": 2.036, "share_of_its_oxygens_on_Si": 0.29, "share_of_its_oxygens_on_Hf": 0.47}}, "Si_O_Si_bridges": 43, "oxygens_on_one_Si": 10, "O_O_bonds": 0}, "structure_from_the_learned_potentials": {"cell_angstrom": [10.5, 10.5, 29.0], "elements": "Si O O O O Si Si O O O Si O Si O O Si Si O Si Si O O O O O O O Si O O Si O O O O O O O Si O Si Si O O Si O Si O O O O Si O O O O Si O O O Si O O Si O O Si O O Si Si Si O Hf Hf O O O O O O O O Hf O Hf O O O O O Hf O Hf O Hf O O O O O Hf Hf O O Hf Hf O O O O O Hf Hf O O O O Hf Hf O O O O Hf Hf O O O O Hf Hf O O Hf Hf O Hf Hf O O O Hf O O Zr O Gd O O Zr O O Gd O Gd O O O O O Gd O Zr O Zr", "tags": "0000010110110111001010101011001011000011011001010110110111100001101001002212221211111122212121211221211122121112221111221221121112222221122122111111111111111111111111", "positions_angstrom": [[2.89, 8.423, 5.775], [7.888, 6.806, 6.124], [8.286, 2.009, 7.102], [9.665, 8.575, 5.627], [4.387, 8.602, 5.2], [4.78, 3.863, 13.662], [6.776, 9.222, 8.657], [4.283, 3.941, 9.399], [0.031, 3.441, 13.3], [8.072, 8.752, 7.793], [6.924, 9.569, 12.712], [9.326, 7.223, 10.264], [1.938, 3.24, 6.842], [6.943, 0.027, 9.563], [8.191, 4.851, 12.926], [8.973, 5.676, 9.945], [1.843, 8.073, 8.316], [3.144, 2.26, 6.363], [9.488, 8.565, 11.117], [1.388, 6.0, 6.317], [5.926, 2.177, 10.508], [4.971, 0.527, 5.61], [2.314, 5.511, 10.276], [1.742, 9.541, 5.418], [9.989, 4.902, 11.019], [8.966, 5.626, 8.312], [7.507, 5.122, 10.426], [6.92, 5.094, 11.939], [0.643, 9.047, 7.775], [0.4, 2.81, 6.538], [9.958, 0.89, 10.126], [2.182, 4.626, 6.079], [6.373, 6.612, 12.131], [5.724, 4.089, 12.349], [7.006, 9.18, 5.365], [5.868, 2.868, 6.054], [1.496, 6.551, 7.849], [10.315, 5.756, 6.02], [2.751, 6.959, 10.82], [6.494, 8.038, 9.739], [8.16, 8.385, 6.199], [7.14, 1.152, 10.7], [7.053, 0.597, 12.237], [10.125, 0.452, 6.148], [8.85, 5.644, 6.688], [0.562, 1.022, 11.232], [0.329, 9.528, 6.237], [4.329, 7.08, 10.534], [4.987, 1.571, 8.114], [8.613, 1.766, 10.504], [2.014, 8.11, 9.898], [9.874, 1.693, 7.119], [9.555, 9.8, 10.126], [7.338, 9.306, 14.252], [2.157, 7.042, 5.34], [5.026, 10.296, 15.324], [5.684, 7.678, 11.098], [2.487, 3.054, 11.053], [8.104, 8.65, 12.018], [5.635, 9.435, 7.53], [4.702, 1.822, 6.521], [6.578, 3.609, 8.416], [3.113, 8.473, 7.392], [9.845, 4.746, 12.67], [2.278, 7.377, 15.178], [1.97, 3.516, 8.427], [2.707, 3.996, 9.81], [10.328, 1.296, 8.604], [8.047, 4.34, 6.224], [5.38, 2.814, 9.132], [7.188, 3.207, 6.946], [5.518, 9.542, 5.917], [3.431, 2.104, 21.972], [10.43, 0.634, 23.366], [0.102, 10.394, 16.497], [6.926, 2.104, 21.977], [5.175, 4.591, 23.742], [5.181, 7.032, 23.793], [1.68, 9.144, 20.117], [5.182, 9.841, 23.738], [8.688, 0.78, 19.494], [6.946, 8.855, 17.953], [10.465, 3.323, 17.968], [3.518, 9.946, 19.637], [4.876, 6.266, 16.639], [10.474, 4.802, 19.544], [10.427, 4.632, 21.785], [10.425, 7.355, 21.98], [10.436, 9.883, 21.781], [5.254, 0.71, 19.912], [1.683, 9.838, 23.736], [5.253, 7.543, 18.267], [3.428, 4.632, 21.787], [4.946, 2.263, 18.558], [10.428, 2.106, 21.979], [6.868, 4.896, 19.722], [8.928, 0.881, 16.498], [3.429, 7.353, 21.983], [8.676, 4.591, 23.741], [1.613, 3.492, 20.111], [6.933, 7.351, 21.974], [1.926, 2.482, 17.697], [8.757, 7.341, 18.456], [3.086, 1.282, 18.925], [1.683, 1.78, 23.789], [3.431, 0.634, 23.364], [6.956, 10.186, 19.644], [8.674, 7.036, 23.8], [8.73, 6.025, 19.987], [5.242, 3.505, 20.2], [8.659, 8.717, 20.097], [3.435, 9.878, 21.782], [6.929, 5.885, 23.369], [8.677, 3.221, 22.268], [5.3, 8.685, 20.109], [1.586, 6.028, 19.568], [10.02, 8.947, 17.894], [3.472, 3.84, 18.233], [6.928, 0.636, 23.368], [8.678, 8.471, 22.265], [6.584, 3.703, 18.051], [1.676, 4.588, 23.741], [8.682, 9.844, 23.733], [3.691, 5.053, 13.825], [8.453, 2.414, 18.035], [1.678, 8.469, 22.265], [0.669, 0.755, 18.322], [5.542, 8.982, 12.089], [1.828, 4.343, 16.195], [5.176, 1.784, 23.795], [5.178, 3.224, 22.267], [5.182, 8.469, 22.266], [1.672, 7.03, 23.795], [6.929, 9.881, 21.784], [10.424, 5.884, 23.371], [3.193, 4.971, 19.799], [3.992, 2.042, 16.711], [1.679, 3.222, 22.265], [3.426, 5.883, 23.372], [2.5, 7.379, 12.334], [8.676, 1.784, 23.794], [6.93, 4.629, 21.786], [10.362, 10.001, 19.645], [4.971, 6.044, 19.596], [10.045, 5.977, 17.79], [6.839, 5.003, 16.304], [8.527, 3.493, 19.869], [8.953, 7.666, 14.05], [3.935, 2.447, 13.674], [8.393, 3.662, 16.344], [3.584, 0.992, 15.083], [3.789, 8.831, 18.007], [5.739, 4.014, 14.978], [10.184, 4.817, 15.9], [1.583, 1.251, 16.0], [6.92, 10.28, 16.188], [7.049, 6.264, 18.102], [0.008, 8.465, 12.362], [8.211, 6.337, 15.647], [6.678, 1.168, 17.918], [2.316, 10.445, 13.713], [1.624, 2.094, 12.626], [10.455, 9.003, 15.015], [3.174, 5.717, 15.6], [10.324, 5.944, 13.707], [1.638, 8.562, 13.661]]}, "structure_after_r2SCAN": {"cell_angstrom": [10.5, 10.5, 29.0], "elements": "Si O O O O Si Si O O O Si O Si O O Si Si O Si Si O O O O O O O Si O O Si O O O O O O O Si O Si Si O O Si O Si O O O O Si O O O O Si O O O Si O O Si O O Si O O Si Si Si O Hf Hf O O O O O O O O Hf O Hf O O O O O Hf O Hf O Hf O O O O O Hf Hf O O Hf Hf O O O O O Hf Hf O O O O Hf Hf O O O O Hf Hf O O O O Hf Hf O O Hf Hf O Hf Hf O O O Hf O O Zr O Gd O O Zr O O Gd O Gd O O O O O Gd O Zr O Zr", "tags": "0000010110110111001010101011001011000011011001010110110111100001101001002212221211111122212121211221211122121112221111221221121112222221122122111111111111111111111111", "positions_angstrom": [[2.89, 8.423, 5.775], [7.888, 6.806, 6.124], [8.286, 2.009, 7.102], [9.665, 8.575, 5.627], [4.387, 8.602, 5.2], [4.617, 3.859, 13.538], [6.776, 9.222, 8.657], [4.265, 3.947, 9.393], [-0.048, 3.434, 13.305], [8.072, 8.752, 7.793], [6.859, 9.621, 12.631], [9.275, 7.194, 10.304], [1.938, 3.24, 6.842], [6.931, 0.022, 9.576], [8.055, 4.627, 12.86], [8.904, 5.667, 9.926], [1.843, 8.073, 8.316], [3.144, 2.26, 6.363], [9.473, 8.577, 11.072], [1.388, 6.0, 6.317], [5.919, 2.214, 10.499], [4.971, 0.527, 5.61], [2.276, 5.5, 10.266], [1.742, 9.541, 5.418], [9.884, 4.823, 10.968], [8.966, 5.626, 8.312], [7.411, 5.162, 10.382], [6.83, 5.083, 11.895], [0.643, 9.047, 7.775], [0.4, 2.81, 6.538], [9.952, 0.871, 10.108], [2.182, 4.626, 6.079], [6.446, 6.655, 12.165], [5.53, 4.188, 12.233], [7.006, 9.18, 5.365], [5.868, 2.868, 6.054], [1.496, 6.551, 7.849], [10.315, 5.756, 6.02], [2.756, 6.926, 10.818], [6.469, 8.024, 9.718], [8.16, 8.385, 6.199], [7.122, 1.18, 10.678], [6.975, 0.663, 12.225], [10.125, 0.452, 6.148], [8.85, 5.644, 6.688], [0.549, 0.988, 11.226], [0.329, 9.528, 6.237], [4.351, 6.971, 10.597], [4.987, 1.571, 8.114], [8.614, 1.748, 10.508], [2.064, 8.104, 9.895], [9.874, 1.693, 7.119], [9.578, 9.78, 10.051], [7.23, 9.343, 14.17], [2.157, 7.042, 5.34], [4.915, 10.193, 15.307], [5.692, 7.66, 11.088], [2.458, 3.056, 11.056], [8.078, 8.764, 11.939], [5.635, 9.435, 7.53], [4.702, 1.822, 6.521], [6.578, 3.609, 8.416], [3.113, 8.473, 7.392], [9.707, 4.671, 12.604], [2.08, 7.148, 15.151], [1.97, 3.516, 8.427], [2.69, 3.993, 9.806], [10.328, 1.296, 8.604], [8.047, 4.34, 6.224], [5.365, 2.83, 9.118], [7.188, 3.207, 6.946], [5.518, 9.542, 5.917], [3.308, 2.258, 21.783], [10.308, 0.787, 23.176], [0.019, 10.49, 16.364], [6.804, 2.257, 21.787], [5.053, 4.745, 23.553], [5.059, 7.186, 23.604], [1.568, 9.274, 19.95], [5.06, 9.994, 23.549], [8.592, 0.888, 19.341], [6.832, 8.98, 17.815], [10.339, 3.407, 17.857], [3.403, 10.09, 19.465], [4.779, 6.363, 16.52], [10.375, 4.936, 19.377], [10.305, 4.785, 21.596], [10.302, 7.509, 21.79], [10.313, 10.036, 21.592], [5.139, 0.835, 19.729], [1.56, 9.991, 23.547], [5.127, 7.685, 18.102], [3.305, 4.786, 21.597], [4.844, 2.385, 18.385], [10.306, 2.26, 21.79], [6.734, 5.04, 19.555], [8.884, 1.02, 16.372], [3.306, 7.506, 21.793], [8.554, 4.745, 23.551], [1.518, 3.622, 19.939], [6.81, 7.504, 21.784], [1.796, 2.584, 17.538], [8.65, 7.439, 18.297], [2.987, 1.421, 18.757], [1.56, 1.933, 23.599], [3.309, 0.787, 23.174], [6.847, 10.32, 19.484], [8.552, 7.189, 23.61], [8.629, 6.145, 19.824], [5.08, 3.661, 20.024], [8.54, 8.838, 19.932], [3.312, 10.031, 21.592], [6.806, 6.039, 23.18], [8.554, 3.375, 22.078], [5.176, 8.825, 19.938], [1.491, 6.127, 19.376], [9.891, 9.054, 17.74], [3.364, 3.981, 18.003], [6.805, 0.789, 23.178], [8.556, 8.625, 22.075], [6.443, 3.849, 17.912], [1.554, 4.741, 23.552], [8.56, 9.998, 23.543], [3.366, 4.884, 13.706], [8.358, 2.539, 17.906], [1.555, 8.622, 22.075], [0.57, 0.849, 18.176], [5.494, 8.995, 12.021], [1.685, 4.216, 16.083], [5.054, 1.938, 23.606], [5.055, 3.377, 22.078], [5.059, 8.623, 22.076], [1.55, 7.184, 23.605], [6.806, 10.035, 21.595], [10.301, 6.037, 23.181], [3.099, 5.076, 19.607], [3.998, 2.11, 16.554], [1.557, 3.375, 22.076], [3.303, 6.037, 23.183], [2.484, 7.337, 12.334], [8.554, 1.938, 23.605], [6.807, 4.782, 21.596], [10.243, 10.103, 19.474], [4.835, 6.189, 19.421], [9.933, 6.069, 17.646], [6.686, 5.132, 16.192], [8.387, 3.621, 19.717], [8.86, 7.749, 13.972], [3.976, 2.346, 13.573], [8.239, 3.756, 16.221], [3.537, 0.948, 15.013], [3.675, 8.98, 17.845], [5.522, 4.187, 14.867], [10.073, 4.858, 15.733], [1.538, 1.288, 15.884], [6.862, 10.391, 16.071], [6.924, 6.409, 17.984], [-0.009, 8.473, 12.317], [8.076, 6.445, 15.571], [6.607, 1.312, 17.809], [2.3, 10.334, 13.713], [1.576, 2.08, 12.644], [10.386, 9.051, 14.953], [3.105, 5.56, 15.555], [10.117, 5.94, 13.574], [1.579, 8.48, 13.652]]}, "run_times": ["melt and quench of 2 cells with the learned potential PET-MAD, 64 runs (166 atoms): 2,068 to 4,930 s each on 4 vCPUs (AMD EPYC, Intel Xeon).", "r²SCAN relaxation in VASP, 128 runs (166 atoms): 1,004 to 11,550 s each on 16 vCPUs (AMD EPYC, Intel Xeon).", "HSE06 single point in VASP, 4 runs (166 atoms): 1,607 to 2,056 s each on 16 vCPUs (AMD EPYC, Intel Xeon)."]}